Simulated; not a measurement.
{"formula": "SrAg2MnS4", "space_group": "I-42m", "property": "Bader charges", "method": {"name": "r²SCAN, with Bader's analysis of the density", "program": "our DFT code", "known_error": "In our tests on over 100 crystals, our DFT code's and VASP's mean charges of an element differed by 0.01 e in the median, and by about 0.3 e at most, in perchlorates, where our DFT code's match a calculation with all the electrons."}, "notes": ["A Bader charge is not an oxidation state: in a salt it's usually smaller, and in an alloy it also counts how the atoms share the space.", "Our own script averages the atoms' charges, and gives any maximum of the density on a bond between two like atoms of a non-metal or metalloid to those atoms.", "Electrons between the atoms, as in an electride, count as an atom's unless the density has a maximum there.", "The remaining notes are on the crystal's structure and ground state.", "Without a U, r²SCAN can turn an insulating sulfide or selenide with moments into a metal, as r²SCAN did GaV₄S₈ in our tests, though most such metals had no gap in HSE06 either.", "r²SCAN can give a metal moments that are too large, or that the real one lacks, and can choose the wrong order."], "values": {"mean_charges_e": {"Ag": 0.48, "Sr": 1.57, "Mn": 1.25, "S": -0.94}, "mean_basin_volumes_Å3": {"Ag": 20.2, "Sr": 18.8, "Mn": 11.7, "S": 25.7}}, "structure": {"cell": {"a": 6.801, "c": 7.513}, "sites": [["Ag", "4d", 0, 0.5, 0.25], ["Sr", "2a", 0, 0, 0], ["Mn", "2b", 0, 0, 0.5], ["S", "8i", 0.1992, 0.1992, 0.3338]], "relaxed_in": "r²SCAN", "starting_structure": "a calculated one from the Alexandria database"}, "ground_state": {"method": "r²SCAN", "program": "our DFT code", "energy_above_hull_meV_per_atom": 80, "magnetic_order": "ferromagnetic"}, "notes_on_the_results": {"notes": ["The remaining notes are on the crystal's structure and ground state.", "The crystal's relaxation began in space group I222 with 8 atoms in the primitive cell, and ended within 0.03 Å of the higher symmetry of space group I-42m."]}, "run_times": {"this_property": ["Our DFT code, r²SCAN single point with Bader charges (8 atoms, 8×8×8 k-mesh, spin-polarised): 38 s on 16 vCPUs (AMD EPYC)."]}}